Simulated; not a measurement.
{"formula": "CaSiO3", "space_group": "P-1", "property": "point defect", "of": {"defect": "interstitial O"}, "method": {"name": "r²SCAN supercell at one k-point, searched from several starting structures in PBEsol, relaxed in VASP, given its energies by single points in our DFT code, corrected for its size, and set against HSE06's band edges", "program": "VASP 6.6.1 for the supercells' structures, with our DFT code for their energies, our DFT code for the band edges and the permittivity, and pydefect 0.10.1 for the correction", "known_error": "This sort of defect wasn't checked systematically, but donors' levels deeper than 0.1 eV were 0.4 eV from measured ones on average, and anion vacancies' 0.6 eV; formation energies were 0.5 eV off for Schottky and Frenkel pairs, nearly all in halides, and a like calculation of neutral oxygen vacancies was 0.8 eV off. All those tests but the oxygen vacancies' had VASP's energies for the supercells, and not our DFT code's. The cells weren't relaxed again in our DFT code, which would usually change the energies only slightly. A capture's relaxation and emission peak are more sensitive to that."}, "notes": ["Charges from +2 to −2 were calculated, in a supercell of 60 atoms whose images lie 9.5 Å apart. There, at one mean-value k-point, away from Γ, VASP relaxed 16 defect structures with PBEsol, and then, with r²SCAN, the best at each charge that the defect held. A relaxation stops, often at its first step in the second functional, once it is predicted to gain under 4 meV more in the first or 8 meV in the second, and that gain is counted. One that runs out of steps may have up to 50 meV left. The size correction (after Kumagai and Oba) uses a static permittivity of 6.8 to 7.3 by axis.", "The remaining notes are on the crystal's structure and ground state.", "The gap in r²SCAN is typically 20 to 30% too narrow, by our tests."], "values": {"host_band_gap_eV": 6.66, "stable_charges": [2, 1, 0, -2], "transition_levels": [{"charges": "+2/+1", "above_valence_band_eV": 0.46, "below_conduction_band_eV": 6.2}, {"charges": "+1/0", "above_valence_band_eV": 1.24, "below_conduction_band_eV": 5.42}, {"charges": "0/-2", "above_valence_band_eV": 3.28, "below_conduction_band_eV": 3.38}], "formation_energy_with_fermi_level_at_valence_band_top_eV": {"+2": 0.67, "+1": 1.13, "0": 2.37, "-1": 5.97, "-2": 8.94}, "formation_energy_with_fermi_level_in_mid_gap_eV": 2.27, "growth_for_these_energies": {"favours_the_defect": "most", "chemical_potentials_from_elements_at_0_K_eV": {"O": -1.1}, "in_equilibrium_with": ["O₂ gas at 1000 K and 1 bar"]}, "opposite_growth": {"chemical_potentials_from_elements_at_0_K_eV": {"O": -4.73}, "in_equilibrium_with": ["elemental Si", "solid Ca₈Si₅O₁₈ from the Materials Project"], "adds_to_formation_energy_eV": 3.63}, "unpaired_electrons": {"+2": 0, "+1": 1, "0": 0, "-2": 0}, "capture_of_a_carrier": {"charge_before": -1, "captures": "hole", "zero_phonon_line_eV": 3.6, "relaxation_energy_eV": null, "mean_phonon_energy_meV": null, "huang_rhys_factor": null, "classical_barrier_to_nonradiative_capture_eV": null, "emission_peak_if_radiative_eV": null, "emission_width_at_300_K_eV": null}}, "structure": {"cell": {"a": 7.075, "b": 7.32, "c": 7.925, "alpha": 103.42, "beta": 95.33, "gamma": 90.05}, "sites": [["Ca", "2i", 0.0289, 0.2509, 0.0054], ["Ca", "2i", 0.2602, 0.9235, 0.6996], ["Ca", "2i", 0.2633, 0.4293, 0.7039], ["Si", "2i", 0.2302, 0.5462, 0.3152], ["Si", "2i", 0.2308, 0.1119, 0.3149], ["Si", "2i", 0.4434, 0.7763, 0.103], ["O", "2i", 0.0346, 0.5634, 0.1983], ["O", "2i", 0.0357, 0.036, 0.1963], ["O", "2i", 0.2348, 0.1266, 0.5183], ["O", "2i", 0.2358, 0.6328, 0.5199], ["O", "2i", 0.2724, 0.3208, 0.2801], ["O", "2i", 0.2998, 0.731, 0.9288], ["O", "2i", 0.3298, 0.2267, 0.9021], ["O", "2i", 0.4063, 0.6293, 0.2296], ["O", "2i", 0.4075, 0.9877, 0.2273]], "relaxed_in": "r²SCAN", "starting_structure": "a measured one from the Crystallography Open Database"}, "ground_state": {"method": "r²SCAN", "program": "our DFT code", "energy_above_hull_meV_per_atom": 0, "magnetic_order": "none"}, "notes_on_the_results": {"notes": ["Aligned by the mean electrostatic potential, HSE06's valence-band top lies 0.80 eV below r²SCAN's, and its conduction-band bottom 0.30 eV above r²SCAN's, whose gap is 5.56 eV with the supercell's settings. Unless it is said below, a deep level stays put while those edges move, so its depth changes by that edge's shift.", "The formation energies and levels are from single points in our DFT code with r²SCAN, at the same k-point, on the structures that VASP relaxed: the perfect cell's and the defect's at charges of +2, +1, 0, −1 and −2. The elements' energies are our DFT code's too, as the chemical potentials are. The structures, the spins, the orbitals that decide which states count and the relaxation that follows a capture are VASP's. So are r²SCAN's own gap and band edges above, and the energy by which the perfect crystal traps a carrier, which therefore compares only roughly with the energies here.", "The level (0/−2) takes more than one electron at once (negative U), and there the charge −1 lies 0.32 eV higher.", "At a charge of −2, it has 2 Si at 1.76 Å and 1 Ca at 2.35 Å. At a charge of 0, it has 1 O at 1.53 Å. At a charge of +1, with one unpaired electron and 57% of the atoms' spin on one O, it has 1 O at 1.39 Å. At a charge of +2, it has 2 O at 1.49 Å, and 2 O atoms have moved 0.7 to 0.8 Å off their sites.", "From its element at 0 K, whatever else that would form, it costs 1.10 eV less.", "At a charge of −1 the defect can capture a hole from the valence-band top, which frees 3.60 eV. The energy that the atoms then give to phonons is uncertain, since before they move the captured carrier may lie partly in a band, so it isn't given, and nor is what follows from it. Any error in HSE06's gap passes into these energies. This capture is at the level (0/−1), 3.60 eV above the valence-band top and 3.06 eV below the conduction-band bottom. That isn't among the levels above, since the state at a charge of −1 misses being stable by 0.32 eV where it comes nearest. In that state, with one unpaired electron and 61% of the atoms' spin on one O, it has 2 Si at 1.87 Å and 1 Ca at 2.62 Å. The hole is taken from its band's edge, though by this method it first traps itself in this crystal, by 1.13 eV, which would lower the zero-phonon line by as much.", "O₂ is taken as no richer than at 1000 K and 1 bar, and all else is at 0 K. With the Fermi level less than 2.20 eV below the conduction-band bottom its energy is below zero, so it would form until it had pushed the Fermi level back.", "The level (+2/+1) lies inside r²SCAN's own valence band, and would leave the gap if it moved with that edge to HSE06's. By this method, the last hole at a charge of +2 and +1 is bound hardly more deeply, if at all, than one that traps itself in the perfect crystal, which gains 1.13 eV with its self-interaction avoided. So it may belong or pass to the host, and those charges may not be stable. Each charge's spin was chosen at a k-point that splits degenerate levels, and in PBEsol unless another came close there, so a higher one may be the true one. Only its likeliest places were calculated, so a lower one may have been missed. Only the nearest neighbours are listed, so longer bonds may be left out. HSE06 often makes so wide a gap too narrow, by a few tenths of an eV or, in the widest, by over 2 eV, so levels may lie further from one edge or both than is given, and one just inside the true gap may be missed. The edges' error also passes into the formation energies of charged states, and of those with a shallow or localised carrier."]}, "run_times": {"this_property": ["Our DFT code, r²SCAN single point, 7 runs: from 12 s (60 atoms, 1 k-point) to 64 s (61 atoms, 1 k-point, spin-polarised, charged cell) on 4 vCPUs, summing to 3.8 min.", "Our DFT code, HSE06 single point with band energies (30 atoms, 18 k-points, bands at 1 k-point): 2.3 min on 16 vCPUs (AMD EPYC).", "Our DFT code, r²SCAN single point with band energies (30 atoms, 48 k-points, bands at 4 k-points): 10 s on 16 vCPUs (AMD EPYC).", "Our DFT code, r²SCAN DFPT Γ-point phonons, permittivity and Born charges with their ground state (30 atoms, 24 k-points, further k-points of its own for the field's response): 79 s on 16 vCPUs (Intel Xeon).", "pydefect, finite-size charge corrections, 17 runs: 2 to 6 s each on 4 vCPUs, summing to 43 s.", "Its runs, timed or not, include those on the perfect crystal, and any on an element, but not those behind its hull of competing phases."]}}